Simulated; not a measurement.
{"formula": "BaGa2Ge2O8", "space_group": "P2_1/c", "property": "point defect", "of": {"defect": "Ba vacancy"}, "method": {"name": "r²SCAN supercell at one k-point, searched from several starting structures in PBEsol, corrected for its size, and set against HSE06's band edges", "program": "VASP 6.6.1, with our DFT code for the band edges and the permittivity, and pydefect 0.10.1 for the correction", "known_error": "This sort of defect wasn't checked systematically, but donors' levels deeper than 0.1 eV were 0.4 eV from measured ones on average, and anion vacancies' 0.6 eV, and localised holes were up to 0.8 eV too deep; formation energies were 0.5 eV off for Schottky and Frenkel pairs, nearly all in halides, and a like calculation of neutral oxygen vacancies was 0.8 eV off."}, "notes": ["Charges from +2 to −2 were calculated, in a supercell of 104 atoms whose images lie 12.8 Å apart. There, at one mean-value k-point, away from Γ, VASP relaxed 49 defect structures with PBEsol, and then, with r²SCAN, the best at each charge that the defect held. A relaxation stops, often at its first step in the second functional, once it is predicted to gain under 4 meV more in the first or 8 meV in the second, and that gain is counted. One that runs out of steps may have up to 50 meV left. The size correction (after Kumagai and Oba) uses a static permittivity of 7.1 to 7.3 by axis.", "The remaining notes are on the crystal's structure and ground state.", "The gap in r²SCAN is typically 20 to 30% too narrow, by our tests."], "caution": "Some of these results are doubtful; see the notes after them.", "values": {"host_band_gap_eV": 5.32, "stable_charges": null, "transition_levels": [{"charges": "+1/0", "above_valence_band_eV": null, "below_conduction_band_eV": null}, {"charges": "0/-1", "above_valence_band_eV": null, "below_conduction_band_eV": null}, {"charges": "-1/-2", "above_valence_band_eV": 2.29, "below_conduction_band_eV": 3.03, "kind": "hole localised at the defect"}], "formation_energy_with_fermi_level_at_valence_band_top_eV": {"+1": 4.89, "0": null, "-1": 6.72, "-2": 9.01}, "formation_energy_with_fermi_level_in_mid_gap_eV": 3.69, "growth_for_these_energies": {"favours_the_defect": "most", "chemical_potentials_from_elements_at_0_K_eV": {"Ba": -6.21}, "in_equilibrium_with": ["O₂ gas at 1000 K and 1 bar", "solid Ga₂O₃ from the Materials Project", "solid BaGe₄O₉ from the Materials Project"]}, "opposite_growth": {"chemical_potentials_from_elements_at_0_K_eV": {"Ba": -3.94}, "in_equilibrium_with": ["elemental Ge", "solid Ba₃Ga₁₀GeO₂₀ (structure by analogy)", "solid BaGeO₃ from OQMD"], "adds_to_formation_energy_eV": 2.27}, "unpaired_electrons": {"+1": 1, "0": 0, "-1": 1, "-2": 0}, "capture_of_a_carrier": {"charge_before": -1, "captures": "electron", "zero_phonon_line_eV": 3.03, "relaxation_energy_eV": 1.25, "mean_phonon_energy_meV": 61, "huang_rhys_factor": 20.5, "classical_barrier_to_nonradiative_capture_eV": 0.64, "emission_peak_if_radiative_eV": 1.79, "emission_width_at_300_K_eV": 0.71}}, "structure": {"cell": {"a": 8.794, "b": 9.954, "c": 9.372, "beta": 90.32}, "sites": [["Ba", "4e", 0.2499, 0.0879, 0.1087], ["Ga", "4e", 0.0712, 0.6919, 0.0615], ["Ga", "4e", 0.4328, 0.0798, 0.7288], ["Ge", "4e", 0.0628, 0.0835, 0.7355], ["Ge", "4e", 0.4386, 0.6961, 0.065], ["O", "4e", 0.006, 0.0771, 0.3027], ["O", "4e", 0.0587, 0.6336, 0.6257], ["O", "4e", 0.0629, 0.1916, 0.5898], ["O", "4e", 0.2447, 0.0879, 0.8137], ["O", "4e", 0.2609, 0.6433, 0.0065], ["O", "4e", 0.4297, 0.1906, 0.5746], ["O", "4e", 0.4411, 0.6363, 0.624], ["O", "4e", 0.4928, 0.0896, 0.2992]], "relaxed_in": "r²SCAN", "starting_structure": "a measured one from the Crystallography Open Database"}, "ground_state": {"method": "r²SCAN", "program": "our DFT code", "energy_above_hull_meV_per_atom": 0, "magnetic_order": "none"}, "notes_on_the_results": {"notes": ["Aligned by the mean electrostatic potential, HSE06's valence-band top lies 0.83 eV below r²SCAN's, and its conduction-band bottom 0.38 eV above r²SCAN's, whose gap is 4.11 eV with the supercell's settings. Unless it is said below, a deep level stays put while those edges move, so its depth changes by that edge's shift.", "The charges' crossing (+1/−2) lies 1.37 eV above the valence-band top. At the level (−1/−2) the hole is localised on a single O (one with 1 Ga and 1 Ge neighbours). Its energy is taken from the orbital that it empties, in the distorted cell with that orbital filled, since r²SCAN would spread it out, and moves with the valence-band top from r²SCAN to HSE06.", "At a charge of −2, its 7 nearest O (at first 2.73 to 2.82 Å away) move about 0.05 Å outwards. At a charge of +1, with one unpaired electron and 90% of the atoms' spin on two O, one O atom nearby moves 1.9 Å, and then has 1 O at 1.35 Å. At a charge of −1 the defect has the localised hole. 82% of its orbital is on one O. The O's bond to Ge, of 1.74 Å, lengthens by 0.11 Å, and its bond to Ga, of 1.79 Å, lengthens by 0.12 Å. Farther out, one O at 2.83 Å moves most, by 0.22 Å.", "At a charge of 0 it or the atoms near it can rearrange, but the best such structure that was found misses being stable by 0.71 eV where it comes nearest: its 7 nearest O (at first 2.73 to 2.82 Å away) move by up to 0.2 Å outwards and 0.1 Å inwards, and two O have formed a bond of 1.57 Å.", "At a charge of −1 the defect can capture an electron from the conduction-band bottom, which frees 3.03 eV. The atoms then move, by 3.0 amu^½ Å in mass-weighted distance, and give 1.25 eV to phonons, so the emission peaks at 1.79 eV. Of that relaxation, 0.34 eV is the correction for the cell's size, mostly for the ions' polarisation beyond it. The motion and its forces are only those within the cell. By the forces that set off that motion, the phonons' mean energy is 61 meV, and so the Huang–Rhys factor is 21. That makes the band 0.65 eV wide at half its height in the cold, and 0.71 eV at 300 K. The two states' parabolas cross 0.64 eV up, which is the classical barrier to capture without light. Any error in HSE06's gap passes into these energies. Stiff modes rule the phonons' mean energy, so the Huang–Rhys factor is a lower bound. In our tests in GaN, this method's emission peaks were 0.15 to 0.9 eV too low.", "At a charge of +2 at least one starting structure didn't settle, or rearranged the whole cell, and is left out. At a charge of 0 or above, the vacancy's holes can bond the anions around it in many ways. So further starting structures brought those anions together, or moved one towards the empty site. The most promising new structures, if any, were also relaxed in r²SCAN, and count where it finds them clearly lower. A still lower one isn't ruled out.", "These further numbers aren't settled. A state at a charge of +2 isn't counted, since this method can't put a further, loosely held hole on the same footing as the trapped first one. If it is counted, then by r²SCAN's own states, at +2, +1, 0, −1 and −2, without the trapped one, (+2/+1) lies 0.42 eV above the valence-band top.", "The closed shell at a charge of 0 came out unstable beside a stable open one, from whose structure it wasn't started. So a lower form or spin of it may have been missed, and its energy and levels aren't settled. By this method a hole also traps itself in the perfect crystal, by 0.92 eV, so no more than the rest of its depth binds it to the defect.", "These numbers aren't settled, and are only for information. The charges that came out stable are +1, −1 and −2. With the Fermi level at the valence-band top, the formation energy came out at 6.52 eV at a charge of 0. Counted from the valence-band top, the runs put the level (+1/−1) at 0.92 eV.", "O₂ is taken as no richer than at 1000 K and 1 bar, and all else is at 0 K. With the Fermi level less than 0.81 eV below the conduction-band bottom its energy is below zero, so it would form until it had pushed the Fermi level back.", "Only the nearest neighbours are listed, so longer bonds may be left out. HSE06 often makes so wide a gap too narrow, by a few tenths of an eV or, in the widest, by over 2 eV, so levels may lie further from one edge or both than is given, and one just inside the true gap may be missed. The edges' error also passes into the formation energies of charged states, and of those with a shallow or localised carrier.", "The remaining notes are on the crystal's structure and ground state.", "An estimate puts this formula's other structure higher. It rests on a stored DFT result in our DFT code's r²SCAN+rVV10, shifted by a fit to the scale of our DFT code's r²SCAN. Only the shift depends on a structure that a learned potential relaxed."]}, "run_times": {"this_property": ["Our DFT code, r²SCAN single point (52 atoms, 16 k-points): 18 s on 16 vCPUs (AMD EPYC).", "Our DFT code, HSE06 single point with band energies (52 atoms, 8 k-points, bands at 1 k-point): 3.6 min on 32 vCPUs (AMD EPYC).", "Our DFT code, r²SCAN single point with band energies (52 atoms, 24 k-points, bands at 4 k-points): 23 s on 16 vCPUs (AMD EPYC).", "Our DFT code, r²SCAN DFPT Γ-point phonons, permittivity and Born charges with their ground state (52 atoms, 16 k-points, further k-points of its own for the field's response): 4.8 min on 16 vCPUs (AMD EPYC).", "pydefect, finite-size charge corrections, 48 runs: 2 to 3 s each on 4 vCPUs (AMD EPYC), summing to 1.8 min.", "Its runs, timed or not, include those on the perfect crystal, and any on an element, but not those behind its hull of competing phases."]}}